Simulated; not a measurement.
{"series": "AlN with 4 X on cation sites and 4 La on cation sites, in a cell of 48 formula units, stress-free", "what_changes": "the element X", "about": "These values are gathered from the members' own records, and the series may have further members that aren't given here. A pair of members is compared in the methods that have both. The methods disagree on it if two put it in opposite orders, each by more than any stated margin, and it's otherwise too close to tell if one is within that margin. Signs are counted likewise. A percentage is null where the mean size is within the margin. Agreement between methods doesn't show that they're right.", "quantities": [{"quantity": "the rock salt phase's energy over the wurtzite phase's, in meV per formula unit", "methods_and_checks": ["DFT, from structures that the learned potential PET-MAD proposed. Each semilocal functional has its own relaxations, and any other method is a single point on those of r²SCAN+rVV10. Rock salt's cations are always quasi-random. The nearest checks against measurements follow, for r²SCAN+rVV10. The dopant's share past which rock salt is lower than wurtzite, against where it first appears in films: 33% off on 4 values (mark 25%). This missed our marks. It's 49% against 35 to 40% in AlScN, 37% against 58% in ZnMgO, and 19% against 30% in AlCrN."], "members": [{"member": "B", "note": "Its own record lists a doubt. In r²SCAN, the rock salt phase distorted past our own limit of 0.40 Å rms.", "r²SCAN+rVV10": 425.2, "PBEsol": 334.0, "LDA": 333.0, "HSE06": 418.6}, {"member": "In", "r²SCAN+rVV10": 504.5, "r²SCAN": 539.7, "PBEsol": 405.3, "LDA": 405.9, "HSE06": 507.3}, {"member": "Ga", "r²SCAN+rVV10": 505.9, "r²SCAN": 544.8, "PBEsol": 395.2, "LDA": 395.7, "HSE06": 502.8}], "agreement": {"margin": 2.0, "all methods": {"on_each_member's_sign": {"agree": 3, "disagree": 0}, "on_each_pair's_order": {"agree": 2, "disagree": 1}}, "PBEsol against r²SCAN+rVV10": {"on_each_member's_sign": {"agree": 3, "disagree": 0}, "on_each_pair's_order": {"agree": 2, "disagree": 0, "too_close_to_tell": 1}, "mean_difference": -100.0, "mean_absolute_difference_as_percent_of_the_mean_size": 21.0, "mean_absolute_difference_in_changes_between_members_as_percent_of_their_mean_size": 24.2}, "LDA against r²SCAN+rVV10": {"on_each_member's_sign": {"agree": 3, "disagree": 0}, "on_each_pair's_order": {"agree": 2, "disagree": 0, "too_close_to_tell": 1}, "mean_difference": -100.0, "mean_absolute_difference_as_percent_of_the_mean_size": 21.0, "mean_absolute_difference_in_changes_between_members_as_percent_of_their_mean_size": 22.3}, "HSE06 against r²SCAN+rVV10": {"on_each_member's_sign": {"agree": 3, "disagree": 0}, "on_each_pair's_order": {"agree": 2, "disagree": 0, "too_close_to_tell": 1}, "mean_difference": -2.3, "mean_absolute_difference_as_percent_of_the_mean_size": 0.9, "mean_absolute_difference_in_changes_between_members_as_percent_of_their_mean_size": 11.6}, "r²SCAN against r²SCAN+rVV10": {"on_each_member's_sign": {"agree": 2, "disagree": 0}, "on_each_pair's_order": {"agree": 0, "disagree": 0, "too_close_to_tell": 1}, "mean_difference": 37.1, "mean_absolute_difference_as_percent_of_the_mean_size": 7.3, "mean_absolute_difference_in_changes_between_members_as_percent_of_their_mean_size": null}}}, {"quantity": "the wurtzite phase's gap, in eV", "methods_and_checks": ["DFT, from structures that the learned potential PET-MAD proposed. Each semilocal functional has its own relaxations, and any other method is a single point on those of r²SCAN+rVV10. The gap counts a defect's level. The nearest checks against measurements follow. The HSE06 gap, against AlScN, AlBN, AlYN and ZnMgO films: 12% off on 13 values (mark 10%); the changes are 39% off; 7 of 8 go the right way. This missed our marks."], "members": [{"member": "B", "r²SCAN+rVV10": 2.93, "r²SCAN": 2.96, "PBEsol": 2.36, "LDA": 2.46, "HSE06": 3.76}, {"member": "In", "r²SCAN+rVV10": 2.71, "r²SCAN": 2.72, "PBEsol": 2.14, "LDA": 2.27, "HSE06": 3.52}, {"member": "Ga", "r²SCAN+rVV10": 2.9, "r²SCAN": 2.92, "PBEsol": 2.32, "LDA": 2.43, "HSE06": 3.74}], "agreement": {"margin": 0.03, "all methods": {"on_each_member's_sign": {"agree": 3, "disagree": 0}, "on_each_pair's_order": {"agree": 2, "disagree": 0, "too_close_to_tell": 1}}, "r²SCAN against r²SCAN+rVV10": {"on_each_member's_sign": {"agree": 3, "disagree": 0}, "on_each_pair's_order": {"agree": 2, "disagree": 0, "too_close_to_tell": 1}, "mean_difference": 0.02, "mean_absolute_difference_as_percent_of_the_mean_size": 0.7, "mean_absolute_difference_in_changes_between_members_as_percent_of_their_mean_size": 9.1}, "PBEsol against r²SCAN+rVV10": {"on_each_member's_sign": {"agree": 3, "disagree": 0}, "on_each_pair's_order": {"agree": 2, "disagree": 0, "too_close_to_tell": 1}, "mean_difference": -0.573, "mean_absolute_difference_as_percent_of_the_mean_size": 20.1, "mean_absolute_difference_in_changes_between_members_as_percent_of_their_mean_size": 4.5}, "LDA against r²SCAN+rVV10": {"on_each_member's_sign": {"agree": 3, "disagree": 0}, "on_each_pair's_order": {"agree": 2, "disagree": 0, "too_close_to_tell": 1}, "mean_difference": -0.46, "mean_absolute_difference_as_percent_of_the_mean_size": 16.2, "mean_absolute_difference_in_changes_between_members_as_percent_of_their_mean_size": 13.6}, "HSE06 against r²SCAN+rVV10": {"on_each_member's_sign": {"agree": 3, "disagree": 0}, "on_each_pair's_order": {"agree": 2, "disagree": 0, "too_close_to_tell": 1}, "mean_difference": 0.827, "mean_absolute_difference_as_percent_of_the_mean_size": 29.0, "mean_absolute_difference_in_changes_between_members_as_percent_of_their_mean_size": 13.6}}}, {"quantity": "the barrier to uniform reversal by the layered hexagonal structure, in meV per formula unit", "methods_and_checks": ["DFT, from structures that the learned potential PET-MAD proposed. Each semilocal functional has its own relaxations, and any other method is a single point on those of r²SCAN+rVV10. A barrier is its top over the starting state, so it leaves out the larger climb from any lower structure on the way. Barriers have no measured values. The nearest checks against measurements follow, for r²SCAN+rVV10. The steepest slope of a uniform reversal's energy against its polarisation, in stress-free cells, against alloy films' coercive fields: 4.0 times as large on 9 values (mark 50%). This missed our marks. In clamped AlScN it's 6 times. Films switch by nuclei and moving walls. That slope's relative changes, against those of coercive fields: the changes are 39% off; 12 of 14 go the right way. This met our marks."], "members": [{"member": "B", "r²SCAN+rVV10": 300.8, "r²SCAN": 305.4, "PBEsol": 259.3, "LDA": 263.3, "HSE06": 294.7}, {"member": "In", "r²SCAN+rVV10": 310.9, "r²SCAN": 318.4, "PBEsol": 266.5, "LDA": 271.4, "HSE06": 306.6}, {"member": "Ga", "r²SCAN+rVV10": 302.2, "r²SCAN": 309.9, "PBEsol": 256.4, "LDA": 260.9, "HSE06": 296.4}], "agreement": {"margin": 2.0, "all methods": {"on_each_member's_sign": {"agree": 3, "disagree": 0}, "on_each_pair's_order": {"agree": 2, "disagree": 1}}, "r²SCAN against r²SCAN+rVV10": {"on_each_member's_sign": {"agree": 3, "disagree": 0}, "on_each_pair's_order": {"agree": 2, "disagree": 0, "too_close_to_tell": 1}, "mean_difference": 6.6, "mean_absolute_difference_as_percent_of_the_mean_size": 2.2, "mean_absolute_difference_in_changes_between_members_as_percent_of_their_mean_size": 30.7}, "PBEsol against r²SCAN+rVV10": {"on_each_member's_sign": {"agree": 3, "disagree": 0}, "on_each_pair's_order": {"agree": 2, "disagree": 0, "too_close_to_tell": 1}, "mean_difference": -43.9, "mean_absolute_difference_as_percent_of_the_mean_size": 14.4, "mean_absolute_difference_in_changes_between_members_as_percent_of_their_mean_size": 42.6}, "LDA against r²SCAN+rVV10": {"on_each_member's_sign": {"agree": 3, "disagree": 0}, "on_each_pair's_order": {"agree": 2, "disagree": 0, "too_close_to_tell": 1}, "mean_difference": -39.4, "mean_absolute_difference_as_percent_of_the_mean_size": 12.9, "mean_absolute_difference_in_changes_between_members_as_percent_of_their_mean_size": 37.6}, "HSE06 against r²SCAN+rVV10": {"on_each_member's_sign": {"agree": 3, "disagree": 0}, "on_each_pair's_order": {"agree": 2, "disagree": 0, "too_close_to_tell": 1}, "mean_difference": -5.4, "mean_absolute_difference_as_percent_of_the_mean_size": 1.8, "mean_absolute_difference_in_changes_between_members_as_percent_of_their_mean_size": 17.8}}}, {"quantity": "the barrier on the lowest free path found, in meV per formula unit", "methods_and_checks": ["DFT, from structures that the learned potential PET-MAD proposed. Each semilocal functional has its own relaxations, and any other method is a single point on those of r²SCAN+rVV10. A barrier is its top over the starting state, so it leaves out the larger climb from any lower structure on the way. On a free path the rows of atoms needn't reverse in step, so its barrier depends on the cell's size. The main method is r²SCAN+rVV10. The other methods have only the saddle that is highest in the main one. Barriers have no measured values. The nearest checks against measurements follow, for r²SCAN+rVV10. The steepest slope of a uniform reversal's energy against its polarisation, in stress-free cells, against alloy films' coercive fields: 4.0 times as large on 9 values (mark 50%). This missed our marks. In clamped AlScN it's 6 times. Films switch by nuclei and moving walls. That slope's relative changes, against those of coercive fields: the changes are 39% off; 12 of 14 go the right way. This met our marks."], "members": [{"member": "B", "r²SCAN+rVV10": 56.2, "r²SCAN": 53.5, "PBEsol": 52.0, "LDA": 53.7, "HSE06": 51.7}, {"member": "In", "r²SCAN+rVV10": 69.6, "r²SCAN": 63.1, "PBEsol": 70.7, "LDA": 75.7, "HSE06": 62.0}, {"member": "Ga", "r²SCAN+rVV10": 68.1, "r²SCAN": 64.1, "PBEsol": 65.9, "LDA": 69.5, "HSE06": 63.2}], "agreement": {"margin": 2.0, "all methods": {"on_each_member's_sign": {"agree": 3, "disagree": 0}, "on_each_pair's_order": {"agree": 2, "disagree": 0, "too_close_to_tell": 1}}, "r²SCAN against r²SCAN+rVV10": {"on_each_member's_sign": {"agree": 3, "disagree": 0}, "on_each_pair's_order": {"agree": 2, "disagree": 0, "too_close_to_tell": 1}, "mean_difference": -4.4, "mean_absolute_difference_as_percent_of_the_mean_size": 6.8, "mean_absolute_difference_in_changes_between_members_as_percent_of_their_mean_size": 28.4}, "PBEsol against r²SCAN+rVV10": {"on_each_member's_sign": {"agree": 3, "disagree": 0}, "on_each_pair's_order": {"agree": 2, "disagree": 0, "too_close_to_tell": 1}, "mean_difference": -1.77, "mean_absolute_difference_as_percent_of_the_mean_size": 3.9, "mean_absolute_difference_in_changes_between_members_as_percent_of_their_mean_size": 39.6}, "LDA against r²SCAN+rVV10": {"on_each_member's_sign": {"agree": 3, "disagree": 0}, "on_each_pair's_order": {"agree": 2, "disagree": 0, "too_close_to_tell": 1}, "mean_difference": 1.67, "mean_absolute_difference_as_percent_of_the_mean_size": 5.2, "mean_absolute_difference_in_changes_between_members_as_percent_of_their_mean_size": 64.2}, "HSE06 against r²SCAN+rVV10": {"on_each_member's_sign": {"agree": 3, "disagree": 0}, "on_each_pair's_order": {"agree": 2, "disagree": 0, "too_close_to_tell": 1}, "mean_difference": -5.67, "mean_absolute_difference_as_percent_of_the_mean_size": 8.8, "mean_absolute_difference_in_changes_between_members_as_percent_of_their_mean_size": 23.1}}}, {"quantity": "the polarisation that reverses by the layered hexagonal structure, in μC/cm²", "methods_and_checks": ["DFT, from structures that the learned potential PET-MAD proposed. Each semilocal functional has its own relaxations, and any other method is a single point on those of r²SCAN+rVV10. The nearest checks against measurements follow, for r²SCAN+rVV10. The polarisation, against the remanent one of AlScN, AlBN, AlYN, AlGdN, GaScN and ZnMgO films: 7% off on 15 values (mark 10%); the changes are 37% off; 6 of 6 go the right way. This met our marks."], "members": [{"member": "B", "r²SCAN+rVV10": 128.9, "r²SCAN": 128.5, "PBEsol": 127.8, "LDA": 129.9}, {"member": "In", "r²SCAN+rVV10": 125.1, "r²SCAN": 124.8, "PBEsol": 124.3, "LDA": 126.3}, {"member": "Ga", "r²SCAN+rVV10": 127.8, "r²SCAN": 127.5, "PBEsol": 126.8, "LDA": 128.8}], "agreement": {"margin": 0.3, "all methods": {"on_each_member's_sign": {"agree": 3, "disagree": 0}, "on_each_pair's_order": {"agree": 3, "disagree": 0}}, "r²SCAN against r²SCAN+rVV10": {"on_each_member's_sign": {"agree": 3, "disagree": 0}, "on_each_pair's_order": {"agree": 3, "disagree": 0}, "mean_difference": -0.333, "mean_absolute_difference_as_percent_of_the_mean_size": 0.3, "mean_absolute_difference_in_changes_between_members_as_percent_of_their_mean_size": 2.6}, "PBEsol against r²SCAN+rVV10": {"on_each_member's_sign": {"agree": 3, "disagree": 0}, "on_each_pair's_order": {"agree": 3, "disagree": 0}, "mean_difference": -0.967, "mean_absolute_difference_as_percent_of_the_mean_size": 0.8, "mean_absolute_difference_in_changes_between_members_as_percent_of_their_mean_size": 7.9}, "LDA against r²SCAN+rVV10": {"on_each_member's_sign": {"agree": 3, "disagree": 0}, "on_each_pair's_order": {"agree": 3, "disagree": 0}, "mean_difference": 1.07, "mean_absolute_difference_as_percent_of_the_mean_size": 0.8, "mean_absolute_difference_in_changes_between_members_as_percent_of_their_mean_size": 5.3}}}]}